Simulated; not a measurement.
{"formula": "Na2Pb(BO3)2", "space_group": "R-3", "property": "orbital make-up of the electronic states", "method": {"name": "r²SCAN, with Löwdin's projections of the states", "program": "our DFT code", "known_error": "In our tests on 61 crystals, our DFT code and VASP agreed within 0.05 eV on a centre and 1 point on a share nine times in ten, but another choice of orbitals often changes a share by 10 to 60% of itself, and typically moves a centre by 0.1 eV, or by 0.3 for an early metal's d and 0.7 for a metal's p."}, "notes": ["Our DFT code projects the states on free atoms' orbitals, made orthogonal by Löwdin's method, and our own script averages over energy, so counts and shares are approximate.", "A shell's centre is the mean energy of the middle 80% of its filled states, over all its element's atoms, and its marks are the means around their 10% and 90% points. Its count includes its share of the bonds, so a formally empty shell has one too.", "What a shell has below the lowest energy that is counted, as in the 2s bands of N, O and F, is left out, so its count can be short.", "Energies are from the valence-band top, and states are counted down to −12 eV, or −17 for Pb 6s. A shell may have gaps between its marks, so its centre is a mean and needn't be a level. Weight in a distant band can pull a mark far out, and the centre too.", "The shares of the highest filled and the lowest empty state are means over any states that are degenerate with them. Those within 0.3 eV can differ, since a flatter band nearby can outweigh that state.", "The rest of the states lies in shells that aren't named, such as most elements' outer s, or in no orbital, as between the atoms. Most metals' empty p shells aren't projected on, so their neighbours' counts and shares take in part of that weight.", "These states are calculated without spin–orbit coupling, which would split Pb 6p.", "The remaining notes are on the crystal's structure and ground state.", "The gap in r²SCAN is typically 20 to 30% too narrow, by our tests."], "structure": {"cell": {"a": 5.035, "c": 17.042}, "sites": [["Na", "6c", 0, 0, 0.1898], ["Pb", "3a", 0, 0, 0], ["B", "6c", 0, 0, 0.4086], ["O", "18f", 0.0419, 0.2926, 0.5883]], "relaxed_in": "r²SCAN", "starting_structure": "a calculated one, made by putting other elements into a structure from the Materials Project or the Crystallography Open Database and relaxing it with the learned potential PET-OMat"}, "values": {"filled_shells": {"Pb 6s": {"electrons_per_atom": 0.9, "centre_eV": -7.48, "lower_mark_eV": -8.4, "upper_mark_eV": -2.9}, "Pb 6p": {"electrons_per_atom": 0.9, "centre_eV": -4.31, "lower_mark_eV": -6.1, "upper_mark_eV": -1.6}, "B 2p": {"electrons_per_atom": 1.0, "centre_eV": -4.07, "lower_mark_eV": -5.5, "upper_mark_eV": -2.4}, "O 2p": {"electrons_per_atom": 5.0, "centre_eV": -2.47, "lower_mark_eV": -5.6, "upper_mark_eV": -0.5}}, "shares_within_0.3_eV_of_the_valence_band_top_percent": {"O 2p": 97, "the rest": 2}, "shares_within_0.3_eV_of_the_conduction_band_bottom_percent": {"O 2p": 39, "Pb 6s": 33, "B 2p": 5, "the rest": 23}, "shares_of_the_highest_filled_state_percent": {"O 2p": 98, "the rest": 2}, "shares_of_the_lowest_empty_state_percent": {"O 2p": 37, "Pb 6s": 31, "B 2p": 4, "the rest": 27}}, "ground_state": {"method": "r²SCAN", "program": "our DFT code", "energy_above_hull_meV_per_atom": 0, "magnetic_order": "none"}, "run_times": {"this_property": ["Our DFT code, r²SCAN single point with density of states (11 atoms, 6×6×6 k-mesh, 13×13×13 k-mesh for the density of states): 10 s on 16 vCPUs (AMD EPYC)."]}}